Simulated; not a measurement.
{"subject": "Diffusion of Mg along the Σ11 (332)[1-10] symmetric tilt boundary of Cu (fcc)", "series": ["Solutes and the host's own atoms diffusing along the Σ11 (332)[1-10] symmetric tilt boundary of Cu (fcc), in which the moving element changes", "Diffusion of Mg along grain boundaries of Cu (fcc), in which the boundary changes", "Diffusion of Mg along the Σ11 (332)[1-10] symmetric tilt boundary of metals, in which the host changes"], "method": "Plane-wave PAW r²SCAN, at a cutoff of 450 eV, with no spin–orbit coupling, zero-point energy, tunnelling or entropy. The periodic cell has 248 sites and one defect, 10.1 Å from its images. Its size is fixed, as are the atoms at its second boundary, 12.1 Å away. The perfect crystal's cell has 108 sites, and meshes that are about as dense. A learned potential proposed the defect's forms and the hops between them, some of several atoms at once, within about 4.5 Å of the boundary. An optimiser of ours then relaxed on r²SCAN's forces the forms that might be lowest, and the forms and saddles of the lowest routes, aiming at 0.03 eV/Å, on 4 k-points and with a Gaussian smearing of 0.25 eV. Those runs had no spin. It passed by those of the host's hops that the potential, corrected by the case's DFT results, put about 0.3 eV or more under their route's top. Hops in which atoms pass from site to site in a ring round the cell were left out. Each relaxed hop was traced from end to end, in steps that move no atom by more than about 1 Å, so a short one may have no points but its ends and its top. No frequencies were calculated. Each energy is a single point on 21 k-points, with a search for lower electronic states, extrapolated from a smearing of 0.15 eV. There the program solves a few k-points and interpolates to the rest, and the search's trials take a coarser mesh. The other methods are such single points on r²SCAN's deciding structures, on 21 k-points, scaled to their own volume of Cu: PBEsol (360 eV, lengths × 0.9964) and RPBE (360 eV, lengths × 1.0269). Lengths, charges and moments are r²SCAN's. A route is a chain of hops that carries Mg on without end, at least partly along the named direction, and its migration barrier is its highest point over that defect's lowest form. A guest and its vacancy or extra atom travel together, within about half the cell's width, so routes on which they part are left out. Each activation energy counts from the lowest state in its own cell, so where the boundary binds the mover it can have a higher one than the crystal and still carry more. An activation energy adds the cost of forming that defect from the lowest state of Mg in the same cell, with the host's atoms taken from or given to the perfect crystal.", "known_errors": "In random cases without a gap, a second search, twice as hard and on another potential, changed the easiest direction's value by 0.03 eV on average (2% of the mean value), and by over 0.1 eV in 4 of 32, and the other direction's by 0.02 eV on average (1% of the mean value), and by over 0.1 eV in 3 of 32. In tests, mostly of metals' grain boundaries, a new search in a cell of about twice the area changed the easiest direction's value by 0.15 eV on average (8% of the mean value), and by over 0.1 eV in 7 of 12, and the other direction's by 0.13 eV on average (6% of the mean value), and by over 0.1 eV in 3 of 11. One ordered boundary or interface at 0 K isn't a real one, which is more disordered and has many routes.", "lab_check": "This sort missed its lab check, of activation energies in metals. Differences between guests in one metal were off by 0.41 eV, or 148% of their measured size. Differences between metals' self-diffusion were off by 0.50 eV, or 54% of their measured size. Most guests' measurements are of the triple product, which includes segregation, and were compared with the route's top over the guest in the perfect crystal. The median of three of our higher-energy boundaries stood for a polycrystal. Each was taken in its easiest direction, though a real polycrystal needs the harder ones too.", "clean_boundary": {"method": "r²SCAN", "crystal": "fcc", "sigma": 11, "disorientation_deg": 50.48, "energy_J_m2": 0.771, "excess_volume_A": 0.24, "work_of_separation_J_m2": 2.65, "roomiest_hole_radius_A": 2.02, "roomiest_hole_radius_in_the_bulk_A": 1.79, "repeat_in_coincidence_cells": 1, "found_by": "A search of 1,352 trials on interatomic potentials, ranked by the learned PET-MAD, varied the grains' slide, the boundary's number of atoms and its repeat, at the crystal's composition. r²SCAN relaxed the lowest candidates, and this is the lowest of those that ended soundly, or the simplest that ties with it."}, "doubts": ["Some of these results are doubtful; see the notes after them."], "in_the_perfect_crystal": [{"defect": "Mg on a site", "searched": {"PET-MAD": {"starts": 5, "forms": 1}, "r²SCAN": {"forms": 1}}, "forms": [{"form": "A", "Mg": {"neighbours_A": {"Cu": [2.58, 2.58, 2.58, 2.58, 2.58, 2.58, 2.58, 2.58, 2.58, 2.58, 2.58, 2.58]}, "next_atom_beyond_those_A": 3.57, "Voronoi_volume_A3": 12.2, "from_the_nearest_Cu_site_A": 0.0, "Bader_charge_e": 1.59}, "over_the_lowest_form_eV": {"r²SCAN": 0.0}}], "lowest_form_over_the_lowest_state_of_Mg_here_eV": {"r²SCAN": 0.0, "PBEsol": 0.0, "RPBE": 0.0}}, {"defect": "Mg in place of Cu, with one Cu vacancy", "searched": {"PET-MAD": {"starts": 20, "forms": 6, "paths": 9}, "r²SCAN": {"forms": 2, "paths": 2, "further_tops_looked_at": 1}}, "forms": [{"form": "A", "Mg": {"neighbours_A": {"Cu": [2.53, 2.53, 2.53, 2.53, 2.57, 2.57, 2.66, 2.66, 2.66, 2.66, 2.74]}, "next_atom_beyond_those_A": 3.36, "Voronoi_volume_A3": 13.7, "from_the_nearest_Cu_site_A": 0.22, "Bader_charge_e": 1.58}, "emptiest_Cu_site_before_it_was_emptied": {"neighbours_A": {"Cu": [2.53, 2.53, 2.53, 2.53, 2.53, 2.53, 2.53, 2.53, 2.53, 2.53, 2.53, 2.53]}, "next_atom_beyond_those_A": 3.58, "Voronoi_volume_A3": 11.4}, "nearest_atom_to_that_site_now_A": 2.31, "Mg_to_that_A": 2.31, "over_the_lowest_form_eV": {"r²SCAN": 0.0}}, {"form": "B", "Mg": {"neighbours_A": {"Cu": [2.57, 2.58, 2.58, 2.58, 2.58, 2.58, 2.58, 2.59, 2.59, 2.59, 2.59, 2.59]}, "next_atom_beyond_those_A": 3.55, "Voronoi_volume_A3": 12.2, "from_the_nearest_Cu_site_A": 0.02, "Bader_charge_e": 1.59}, "emptiest_Cu_site_before_it_was_emptied": {"neighbours_A": {"Cu": [2.53, 2.53, 2.53, 2.53, 2.53, 2.53, 2.53, 2.53, 2.53, 2.53, 2.53, 2.53]}, "next_atom_beyond_those_A": 3.58, "Voronoi_volume_A3": 11.4}, "nearest_atom_to_that_site_now_A": 2.46, "Mg_to_that_A": 4.36, "over_the_lowest_form_eV": {"r²SCAN": 0.14}}], "lowest_form_over_the_lowest_state_of_Mg_here_eV": {"r²SCAN": 1.02, "PBEsol": 1.09, "RPBE": 0.89}, "main_hops": [{"hop": 1, "between_forms": ["A", "A"], "atoms_that_move_A": [["Mg", 2.08]], "Mg_at_the_top": {"neighbours_A": {"Cu": [2.42, 2.42, 2.42, 2.42, 2.77, 2.77, 2.77, 2.77]}, "next_atom_beyond_those_A": 3.29, "Voronoi_volume_A3": 15.1, "Bader_charge_e": 1.58}, "top_over_its_two_ends_eV": {"r²SCAN": [0.35, 0.35]}, "top_over_the_lowest_form_eV": {"r²SCAN": 0.35}}, {"hop": 2, "between_forms": ["A", "B"], "atoms_that_move_A": [["Cu", 2.44]], "Cu_at_the_top": {"neighbours_A": {"Cu": [2.33, 2.34, 2.34, 2.34]}, "next_atom_beyond_those_A": 2.7, "Voronoi_volume_A3": 14.4, "Bader_charge_e": 0.04}, "top_over_its_two_ends_eV": {"r²SCAN": [0.77, 0.63]}, "top_over_the_lowest_form_eV": {"r²SCAN": 0.77}}], "lowest_route_in_any_direction": {"hops_in_a_repeat": 7, "repeat_A": 2.53, "highest_hop": 2, "migration_barrier_eV": {"r²SCAN": 0.77, "PBEsol": 0.79, "RPBE": 0.66}}}, {"defect": "Mg as an interstitial, or on a site beside an interstitial Cu atom", "not_calculated": "The learned potential put this defect's forms, and any routes that it found, over 1 eV above another's."}], "at_the_boundary": [{"defect": "Mg on a site", "searched": {"PET-MAD": {"starts": 27, "forms": 11}, "r²SCAN": {"forms": 2}}, "forms": [{"form": "A", "Mg": {"height_A": 1.4, "neighbours_A": {"Cu": [2.57, 2.57, 2.59, 2.59, 2.63, 2.63, 2.7, 2.7, 2.81, 2.81, 2.84, 2.94, 3.0]}, "next_atom_beyond_those_A": 3.59, "Voronoi_volume_A3": 13.9, "from_the_nearest_Cu_site_A": 0.15, "Bader_charge_e": 1.58}, "over_the_lowest_form_eV": {"r²SCAN": 0.0}}], "lowest_form_over_the_lowest_state_of_Mg_here_eV": {"r²SCAN": 0.0, "PBEsol": 0.0, "RPBE": 0.0}}, {"defect": "Mg in place of Cu, with one Cu vacancy", "searched": {"PET-MAD": {"starts": 270, "forms": 216, "paths": 438}, "r²SCAN": {"forms": 12, "paths": 10, "further_tops_looked_at": 14}}, "forms": [{"form": "A", "Mg": {"height_A": 0.22, "neighbours_A": {"Cu": [2.66, 2.66, 2.68, 2.73, 2.73, 2.78, 2.78, 2.81, 2.81, 2.92, 2.93, 3.14, 3.23, 3.23]}, "next_atom_beyond_those_A": 3.54, "Voronoi_volume_A3": 15.9, "from_the_nearest_Cu_site_A": 0.93, "Bader_charge_e": 1.6}, "emptiest_Cu_site_before_it_was_emptied": {"height_A": 0.59, "neighbours_A": {"Cu": [2.35, 2.4, 2.42, 2.42, 2.46, 2.46, 2.51, 2.51, 2.53, 2.53]}, "next_atom_beyond_those_A": 3.18, "Voronoi_volume_A3": 11.5}, "nearest_atom_to_that_site_now_A": 1.51, "Mg_to_that_A": 1.51, "over_the_lowest_form_eV": {"r²SCAN": 0.0}}, {"form": "B", "Mg": {"height_A": 0.81, "neighbours_A": {"Cu": [2.39, 2.53, 2.56, 2.63, 2.65, 2.67, 2.75, 2.75, 2.76, 2.77, 2.84]}, "next_atom_beyond_those_A": 3.28, "Voronoi_volume_A3": 13.9, "from_the_nearest_Cu_site_A": 0.26, "Bader_charge_e": 1.58}, "emptiest_Cu_site_before_it_was_emptied": {"height_A": 0.59, "neighbours_A": {"Cu": [2.35, 2.4, 2.42, 2.42, 2.46, 2.46, 2.51, 2.51, 2.53, 2.53]}, "next_atom_beyond_those_A": 3.18, "Voronoi_volume_A3": 11.5}, "nearest_atom_to_that_site_now_A": 1.5, "Mg_to_that_A": 3.31, "host_atoms_well_off_their_sites": 1, "over_the_lowest_form_eV": {"r²SCAN": 0.75}}, {"form": "C", "Mg": {"height_A": 0.83, "neighbours_A": {"Cu": [2.39, 2.5, 2.58, 2.64, 2.72, 2.75, 2.76, 2.82, 2.84, 2.86, 2.97]}, "next_atom_beyond_those_A": 3.31, "Voronoi_volume_A3": 15.1, "from_the_nearest_Cu_site_A": 0.35, "Bader_charge_e": 1.58}, "emptiest_Cu_site_before_it_was_emptied": {"height_A": 1.07, "neighbours_A": {"Cu": [2.35, 2.49, 2.49, 2.49, 2.49, 2.53, 2.53, 2.55, 2.65, 2.65, 2.92]}, "next_atom_beyond_those_A": 3.45, "Voronoi_volume_A3": 12.4}, "nearest_atom_to_that_site_now_A": 2.06, "Mg_to_that_A": 2.28, "over_the_lowest_form_eV": {"r²SCAN": 0.78}}, {"form": "D", "Mg": {"height_A": 1.25, "neighbours_A": {"Cu": [2.5, 2.51, 2.55, 2.57, 2.62, 2.65, 2.65, 2.68, 2.68, 2.69, 2.74]}, "next_atom_beyond_those_A": 3.31, "Voronoi_volume_A3": 13.5, "from_the_nearest_Cu_site_A": 0.22, "Bader_charge_e": 1.57}, "emptiest_Cu_site_before_it_was_emptied": {"height_A": 0.59, "neighbours_A": {"Cu": [2.35, 2.4, 2.42, 2.42, 2.46, 2.46, 2.51, 2.51, 2.53, 2.53]}, "next_atom_beyond_those_A": 3.18, "Voronoi_volume_A3": 11.5}, "nearest_atom_to_that_site_now_A": 1.72, "Mg_to_that_A": 2.24, "host_atoms_well_off_their_sites": 1, "over_the_lowest_form_eV": {"r²SCAN": 0.91}}, {"form": "E", "Mg": {"height_A": 0.79, "neighbours_A": {"Cu": [2.39, 2.56, 2.6, 2.61, 2.65, 2.66, 2.74, 2.75, 2.77, 2.83, 3.09]}, "next_atom_beyond_those_A": 3.26, "Voronoi_volume_A3": 14.7, "from_the_nearest_Cu_site_A": 0.32, "Bader_charge_e": 1.58}, "emptiest_Cu_site_before_it_was_emptied": {"height_A": 1.41, "neighbours_A": {"Cu": [2.46, 2.46, 2.46, 2.51, 2.51, 2.53, 2.53, 2.56, 2.58, 2.58, 2.65, 2.65]}, "next_atom_beyond_those_A": 3.53, "Voronoi_volume_A3": 11.5}, "nearest_atom_to_that_site_now_A": 2.23, "Mg_to_that_A": 2.59, "over_the_lowest_form_eV": {"r²SCAN": 1.2}}, {"form": "F", "Mg": {"height_A": 1.45, "neighbours_A": {"Cu": [2.49, 2.56, 2.57, 2.58, 2.63, 2.63, 2.66, 2.67, 2.7, 2.94, 3.01]}, "next_atom_beyond_those_A": 3.27, "Voronoi_volume_A3": 14.9, "from_the_nearest_Cu_site_A": 0.4, "Bader_charge_e": 1.58}, "emptiest_Cu_site_before_it_was_emptied": {"height_A": 1.5, "neighbours_A": {"Cu": [2.51, 2.51, 2.53, 2.53, 2.58, 2.58, 2.59, 2.59, 2.66, 2.66, 2.86, 2.92, 3.18]}, "next_atom_beyond_those_A": 3.56, "Voronoi_volume_A3": 12.9}, "nearest_atom_to_that_site_now_A": 2.19, "Mg_to_that_A": 2.19, "over_the_lowest_form_eV": {"r²SCAN": 1.35}}, {"form": "G", "Mg": {"height_A": 1.43, "neighbours_A": {"Cu": [2.51, 2.54, 2.54, 2.56, 2.57, 2.58, 2.58, 2.62, 2.64, 2.66, 2.75, 2.78]}, "next_atom_beyond_those_A": 3.45, "Voronoi_volume_A3": 12.5, "from_the_nearest_Cu_site_A": 0.1, "Bader_charge_e": 1.58}, "emptiest_Cu_site_before_it_was_emptied": {"height_A": 0.65, "neighbours_A": {"Cu": [2.49, 2.49, 2.51, 2.51, 2.53, 2.53, 2.56, 2.59, 2.59, 2.6, 2.61, 2.61]}, "next_atom_beyond_those_A": 3.6, "Voronoi_volume_A3": 11.8}, "nearest_atom_to_that_site_now_A": 2.39, "Mg_to_that_A": 3.57, "over_the_lowest_form_eV": {"r²SCAN": 1.6}}], "lowest_form_over_the_lowest_state_of_Mg_here_eV": {"r²SCAN": 0.05, "PBEsol": 0.06, "RPBE": 0.04}, "main_hops": [{"hop": 1, "between_forms": ["C", "C"], "atoms_that_move_A": [["Mg", 2.01]], "Mg_at_the_top": {"height_A": 0.78, "neighbours_A": {"Cu": [2.41, 2.5, 2.52, 2.53, 2.59]}, "next_atom_beyond_those_A": 3.0, "Voronoi_volume_A3": 16.2, "Bader_charge_e": 1.57}, "top_over_its_two_ends_eV": {"r²SCAN": [0.15, 0.15]}, "top_over_the_lowest_form_eV": {"r²SCAN": 0.93}}, {"hop": 2, "between_forms": ["A", "B"], "atoms_that_move_A": [["Cu", 2.47], ["Cu", 1.0]], "Cu_at_the_top": {"height_A": 0.68, "neighbours_A": {"Cu": [2.24, 2.29, 2.29, 2.41, 2.56, 2.59], "Mg": [2.45]}, "next_atom_beyond_those_A": 2.93, "Voronoi_volume_A3": 12.8, "Bader_charge_e": -0.24}, "top_over_its_two_ends_eV": {"r²SCAN": [1.12, 0.37]}, "top_over_the_lowest_form_eV": {"r²SCAN": 1.12}}, {"hop": 3, "between_forms": ["D", "E"], "atoms_that_move_A": [["Mg", 2.47], ["Cu", 2.0]], "Mg_at_the_top": {"height_A": 1.35, "neighbours_A": {"Cu": [2.39, 2.39, 2.5, 2.5, 2.57, 2.61, 2.65]}, "next_atom_beyond_those_A": 2.95, "Voronoi_volume_A3": 15.2, "Bader_charge_e": 1.56}, "top_over_its_two_ends_eV": {"r²SCAN": [0.85, 0.56]}, "top_over_the_lowest_form_eV": {"r²SCAN": 1.76}}, {"hop": 4, "between_forms": ["F", "G"], "atoms_that_move_A": [["Cu", 2.4]], "Cu_at_the_top": {"height_A": 0.34, "neighbours_A": {"Cu": [2.39, 2.42, 2.45, 2.53, 2.58, 2.7, 2.86], "Mg": [2.8]}, "next_atom_beyond_those_A": 3.16, "Voronoi_volume_A3": 15.5, "Bader_charge_e": -0.02}, "top_over_its_two_ends_eV": {"r²SCAN": [0.51, 0.26]}, "top_over_the_lowest_form_eV": {"r²SCAN": 1.86}}], "lowest_route_along_[1-10]": {"hops_in_a_repeat": 5, "repeat_A": {"[1-10]": 2.53, "[11-3]": 0.0}, "highest_hop": 2, "migration_barrier_eV": {"r²SCAN": 1.12, "PBEsol": 1.15, "RPBE": 0.96}}, "lowest_route_along_[11-3]": {"hops_in_a_repeat": 24, "repeat_A": {"[1-10]": 0.0, "[11-3]": 11.86}, "highest_hop": 4, "migration_barrier_eV": {"r²SCAN": 1.86, "PBEsol": 1.96, "RPBE": 1.59}}}, {"defect": "Mg as an interstitial, or on a site beside an interstitial Cu atom", "searched": {"PET-MAD": {"starts": 174, "forms": 51, "paths": 282}, "r²SCAN": {"forms": 13, "paths": 10, "further_tops_looked_at": 3}}, "forms": [{"form": "A", "Mg": {"height_A": 0.47, "neighbours_A": {"Cu": [2.59, 2.61, 2.62, 2.65, 2.66, 2.68, 2.68, 2.7, 2.73, 2.8, 2.8, 2.86, 2.88]}, "next_atom_beyond_those_A": 3.52, "Voronoi_volume_A3": 13.9, "from_the_nearest_Cu_site_A": 0.28, "Bader_charge_e": 1.59}, "Cu_atom_farthest_off_a_site": {"height_A": 0.46, "neighbours_A": {"Cu": [2.28, 2.3, 2.3, 2.32, 2.34, 2.36, 2.36, 2.47]}, "next_atom_beyond_those_A": 2.88, "Voronoi_volume_A3": 10.9, "from_the_nearest_Cu_site_A": 1.84}, "Mg_to_that_A": 2.88, "host_atoms_well_off_their_sites": 1, "over_the_lowest_form_eV": {"r²SCAN": 0.0}}, {"form": "B", "Mg": {"height_A": 0.69, "neighbours_A": {"Cu": [2.39, 2.54, 2.55, 2.58, 2.58, 2.6, 2.6, 2.65, 2.69, 2.78, 2.79, 2.9, 2.91]}, "next_atom_beyond_those_A": 3.53, "Voronoi_volume_A3": 12.7, "from_the_nearest_Cu_site_A": 0.09, "Bader_charge_e": 1.59}, "Cu_atom_farthest_off_a_site": {"height_A": 0.52, "neighbours_A": {"Cu": [2.24, 2.3, 2.3, 2.33, 2.34, 2.34, 2.34], "Mg": [2.39]}, "next_atom_beyond_those_A": 3.15, "Voronoi_volume_A3": 10.8, "from_the_nearest_Cu_site_A": 1.98}, "Mg_to_that_A": 2.39, "host_atoms_well_off_their_sites": 1, "over_the_lowest_form_eV": {"r²SCAN": 0.35}}, {"form": "C", "Mg": {"height_A": 1.04, "neighbours_A": {"Cu": [2.45, 2.47, 2.52, 2.54, 2.57, 2.64, 2.64, 2.65, 2.66, 2.83, 2.84]}, "next_atom_beyond_those_A": 3.16, "Voronoi_volume_A3": 13.3, "from_the_nearest_Cu_site_A": 0.2, "Bader_charge_e": 1.58}, "Cu_atom_farthest_off_a_site": {"height_A": 0.52, "neighbours_A": {"Cu": [2.23, 2.23, 2.29, 2.32, 2.35, 2.4, 2.63, 2.79, 2.87], "Mg": [2.47]}, "next_atom_beyond_those_A": 3.39, "Voronoi_volume_A3": 11.0, "from_the_nearest_Cu_site_A": 1.69}, "Mg_to_that_A": 2.47, "host_atoms_well_off_their_sites": 1, "over_the_lowest_form_eV": {"r²SCAN": 0.42}}, {"form": "D", "Mg": {"height_A": 1.45, "neighbours_A": {"Cu": [2.53, 2.54, 2.55, 2.55, 2.56, 2.56, 2.58, 2.59, 2.64, 2.65, 2.68, 2.71]}, "next_atom_beyond_those_A": 3.45, "Voronoi_volume_A3": 12.4, "from_the_nearest_Cu_site_A": 0.06, "Bader_charge_e": 1.58}, "Cu_atom_farthest_off_a_site": {"height_A": 0.47, "neighbours_A": {"Cu": [2.27, 2.29, 2.3, 2.3, 2.31, 2.31, 2.36, 2.4]}, "next_atom_beyond_those_A": 3.17, "Voronoi_volume_A3": 10.8, "from_the_nearest_Cu_site_A": 1.94}, "Mg_to_that_A": 4.37, "host_atoms_well_off_their_sites": 1, "over_the_lowest_form_eV": {"r²SCAN": 0.52}}], "lowest_form_over_the_lowest_state_of_Mg_here_eV": {"r²SCAN": 0.74, "PBEsol": 0.79, "RPBE": 0.66}, "main_hops": [{"hop": 1, "between_forms": ["B", "B"], "atoms_that_move_A": [["Mg", 2.53], ["Cu", 2.25], ["Cu", 2.24]], "Mg_at_the_top": {"height_A": 0.65, "neighbours_A": {"Cu": [2.44, 2.44, 2.5, 2.5, 2.69, 2.79, 2.84, 2.84, 3.02, 3.03]}, "next_atom_beyond_those_A": 3.11, "Voronoi_volume_A3": 15.1, "Bader_charge_e": 1.59}, "top_over_its_two_ends_eV": {"r²SCAN": [0.75, 0.75]}, "top_over_the_lowest_form_eV": {"r²SCAN": 1.09}}, {"hop": 2, "between_forms": ["one that isn't listed", "one that isn't listed"], "atoms_that_move_A": [["Cu", 2.43], ["Cu", 2.05], ["Mg", 1.8]], "Mg_at_the_top": {"height_A": 0.79, "neighbours_A": {"Cu": [2.34, 2.4, 2.42, 2.42, 2.46, 2.56, 2.71, 2.81, 2.82, 2.93]}, "next_atom_beyond_those_A": 3.07, "Voronoi_volume_A3": 12.9, "Bader_charge_e": 1.56}, "top_over_the_lowest_form_eV": {"r²SCAN": 1.45}}, {"hop": 3, "between_forms": ["C", "D"], "atoms_that_move_A": [["Mg", 2.54], ["Cu", 2.45], ["Cu", 2.32], ["Cu", 1.97]], "Mg_at_the_top": {"height_A": 1.38, "neighbours_A": {"Cu": [2.49, 2.49, 2.52, 2.53, 2.55, 2.57, 2.58, 2.76, 2.8, 2.86, 3.0]}, "next_atom_beyond_those_A": 3.32, "Voronoi_volume_A3": 13.8, "Bader_charge_e": 1.57}, "top_over_its_two_ends_eV": {"r²SCAN": [1.15, 1.06]}, "top_over_the_lowest_form_eV": {"r²SCAN": 1.57}}], "lowest_route_along_[1-10]": {"hops_in_a_repeat": 1, "repeat_A": {"[1-10]": 2.53, "[11-3]": 0.0}, "highest_hop": 1, "migration_barrier_eV": {"r²SCAN": 1.09, "PBEsol": 1.13, "RPBE": 0.95}}, "lowest_route_along_[11-3]": {"hops_in_a_repeat": 18, "repeat_A": {"[1-10]": 0.0, "[11-3]": 11.86}, "highest_hop": 3, "migration_barrier_eV": {"r²SCAN": 1.57, "PBEsol": 1.59, "RPBE": 1.34}}}], "result": {"in the perfect crystal": {"carried_in_r²SCAN_by": "Mg in place of Cu, with one Cu vacancy", "activation_energy_eV": {"r²SCAN": 1.79, "PBEsol": 1.88, "RPBE": 1.54}}, "along [1-10]": {"carried_in_r²SCAN_by": "Mg in place of Cu, with one Cu vacancy", "activation_energy_eV": {"r²SCAN": 1.17, "PBEsol": 1.22, "RPBE": 1.0}}, "along [11-3]": {"carried_in_r²SCAN_by": "Mg in place of Cu, with one Cu vacancy", "activation_energy_eV": {"r²SCAN": 1.91, "PBEsol": 2.02, "RPBE": 1.63}}, "segregation_energy_eV_negative_if_bound": {"r²SCAN": -0.48, "PBEsol": -0.51, "RPBE": -0.41}, "easiest_top_over_the_lowest_state_in_the_perfect_crystal_eV": {"r²SCAN": 0.69, "PBEsol": 0.7, "RPBE": 0.58}, "easiest_direction_less_the_perfect_crystal_eV": {"r²SCAN": -0.62, "PBEsol": -0.66, "RPBE": -0.55}, "agreement": "The methods agree on the sign. In r²SCAN, PBEsol and RPBE the activation energy is lower along the boundary. They span 0.11 eV, or 17% of the largest.", "with_the_segregation_energy_counted": {"about": "That difference plus the segregation energy is the change in the activation energy of the flux of Mg, while it's dilute and in equilibrium with the perfect crystal. A strongly bound one soon fills its sites, and then gains less.", "easiest_direction_less_the_perfect_crystal_eV": {"r²SCAN": -1.1, "PBEsol": -1.18, "RPBE": -0.96}, "agreement": "The methods agree on the sign. In r²SCAN, PBEsol and RPBE that flux has a lower activation energy along the boundary. They span 0.22 eV, or 19% of the largest."}, "log10_rates": {"about": "The common logarithm of (kT/h) exp(−E/kT), per second, with that activation energy as E. The prefactor is assumed, and entropies and correlation are left out, so it may be off by a few powers of ten.", "at_100_C": {"easiest direction": {"r²SCAN": -2.9, "PBEsol": -3.6, "RPBE": -0.6, "spread": 3.0}, "perfect crystal": {"r²SCAN": -11.3, "PBEsol": -12.5, "RPBE": -7.9, "spread": 4.6}}, "at_400_C": {"easiest direction": {"r²SCAN": 4.4, "PBEsol": 4.0, "RPBE": 5.7, "spread": 1.7}, "perfect crystal": {"r²SCAN": -0.3, "PBEsol": -0.9, "RPBE": 1.6, "spread": 2.5}}}}, "structures": {"of": "Mg in place of Cu, with one Cu vacancy, at the boundary, relaxed in r²SCAN", "cell_A": [[10.1135, 0.0, 0.0], [5.0567, 11.8591, 0.0], [0.0, 0.0, 24.1077]], "boundary_at_z_A": 12.05, "symbols": "Cu Cu Cu Cu Cu Cu Cu Cu Cu Cu Cu Cu Cu Cu Cu Cu Cu Cu Cu Cu Cu Cu Cu Cu Cu Cu Cu Cu Cu Cu Cu Cu Cu Cu Cu Cu Cu Cu Cu Cu Cu Cu Cu Cu Cu Cu Cu Cu Cu Cu Cu Cu Cu Cu Cu Cu Cu Cu Cu Cu Cu Cu Cu Cu Cu Cu Cu Cu Cu Cu Cu Cu Cu Cu Cu Cu Cu Cu Cu Cu Cu Cu Cu Cu Cu Cu Cu Cu Cu Cu Cu Cu Cu Cu Cu Cu Cu Cu Cu Cu Cu Cu Cu Cu Cu Cu Cu Cu Cu Cu Cu Cu Cu Cu Cu Cu Cu Cu Cu Cu Cu Cu Cu Cu Cu Cu Cu Cu Cu Cu Cu Cu Cu Cu Cu Cu Cu Cu Cu Cu Cu Cu Cu Cu Cu Cu Cu Cu Cu Cu Cu Cu Cu Cu Cu Cu Cu Cu Cu Cu Cu Cu Cu Cu Cu Cu Cu Cu Cu Cu Cu Cu Cu Cu Cu Cu Cu Cu Cu Cu Cu Cu Cu Cu Cu Cu Cu Cu Cu Cu Cu Cu Cu Cu Cu Cu Cu Cu Cu Cu Cu Cu Cu Cu Cu Cu Cu Cu Cu Cu Cu Cu Cu Cu Cu Cu Cu Cu Cu Cu Cu Cu Cu Cu Cu Cu Cu Cu Cu Cu Cu Cu Cu Cu Cu Cu Cu Cu Cu Cu Cu Cu Cu Cu Cu Cu Mg", "lowest_form_A": [[1.26, 0.14, 0.59], [0.0, 2.31, 0.65], [1.26, 4.42, 1.07], [0.0, 6.72, 1.41], [1.26, 8.96, 1.5], [1.26, 3.03, 22.61], [0.0, 0.79, 22.69], [1.26, 10.34, 23.04], [0.0, 8.24, 23.46], [1.26, 6.07, 23.52], [3.79, 0.14, 0.59], [2.53, 2.31, 0.65], [3.79, 4.42, 1.07], [2.53, 6.72, 1.41], [3.79, 8.96, 1.5], [3.79, 3.03, 22.61], [2.53, 0.79, 22.69], [3.79, 10.34, 23.04], [2.53, 8.24, 23.46], [3.79, 6.07, 23.52], [6.32, 0.14, 0.59], [5.06, 2.31, 0.65], [6.32, 4.42, 1.07], [5.06, 6.72, 1.41], [6.32, 8.96, 1.5], [6.32, 3.03, 22.61], [5.06, 0.79, 22.69], [6.32, 10.34, 23.04], [5.06, 8.24, 23.46], [6.32, 6.07, 23.52], [8.85, 0.14, 0.59], [7.58, 2.31, 0.65], [8.85, 4.42, 1.07], [7.58, 6.72, 1.41], [8.85, 8.96, 1.5], [8.85, 3.03, 22.61], [7.58, 0.79, 22.69], [8.85, 10.34, 23.04], [7.58, 8.24, 23.46], [8.85, 6.07, 23.52], [-0.0, 10.95, 2.37], [1.26, 1.33, 2.7], [0.0, 3.47, 3.0], [1.26, 5.67, 3.31], [0.0, 7.89, 3.58], [1.26, 9.95, 4.19], [0.0, 0.26, 4.61], [1.26, 2.44, 4.93], [0.0, 4.62, 5.24], [1.26, 6.81, 5.55], [-0.0, 8.91, 6.04], [1.26, 11.04, 6.51], [0.0, 1.38, 6.85], [1.26, 3.57, 7.18], [0.01, 5.73, 7.48], [1.26, 7.89, 7.9], [-0.02, 9.97, 8.43], [1.26, 0.32, 8.76], [0.01, 2.53, 9.09], [1.26, 4.7, 9.49], [0.02, 6.86, 9.76], [1.26, 8.97, 10.39], [-0.01, 11.12, 10.62], [1.27, 1.53, 11.0], [0.02, 3.65, 11.42], [1.26, 11.7, 12.64], [0.01, 9.51, 12.66], [0.02, 8.35, 14.96], [-0.02, 5.05, 13.46], [1.26, 2.84, 13.54], [-0.0, 0.88, 14.43], [1.26, 10.52, 14.73], [1.26, 6.17, 15.28], [0.0, 3.94, 15.64], [1.26, 1.89, 16.25], [0.0, 11.6, 16.66], [1.26, 9.42, 16.94], [0.0, 7.24, 17.23], [1.26, 5.06, 17.56], [0.0, 2.95, 18.08], [1.26, 0.83, 18.58], [0.0, 10.5, 18.88], [1.26, 8.32, 19.17], [0.0, 6.14, 19.48], [1.26, 4.0, 19.92], [0.0, 1.94, 20.52], [1.26, 11.57, 20.81], [0.0, 9.37, 21.12], [1.26, 7.23, 21.4], [0.0, 5.01, 21.74], [2.53, 10.95, 2.37], [3.79, 1.32, 2.69], [2.53, 3.47, 2.99], [3.79, 5.67, 3.31], [2.53, 7.89, 3.58], [3.79, 9.95, 4.2], [2.52, 0.26, 4.61], [3.79, 2.43, 4.92], [2.53, 4.62, 5.24], [3.79, 6.8, 5.54], [2.53, 8.91, 6.04], [3.8, 11.04, 6.52], [2.52, 1.38, 6.85], [3.8, 3.55, 7.14], [2.52, 5.73, 7.49], [3.78, 7.88, 7.9], [2.54, 9.97, 8.43], [3.78, 0.32, 8.75], [2.52, 2.53, 9.09], [3.79, 4.65, 9.37], [2.5, 6.86, 9.76], [3.78, 8.86, 10.54], [2.54, 11.13, 10.62], [3.79, 1.53, 11.0], [2.51, 3.64, 11.42], [3.76, 5.77, 11.48], [3.79, 11.71, 12.64], [2.52, 9.52, 12.66], [3.83, 7.42, 13.13], [2.54, 5.05, 13.47], [3.8, 2.84, 13.53], [2.53, 0.88, 14.43], [3.78, 10.51, 14.73], [2.5, 8.35, 14.96], [3.78, 6.18, 15.34], [2.53, 3.94, 15.64], [3.8, 1.9, 16.24], [2.53, 11.6, 16.66], [3.78, 9.42, 16.96], [2.52, 7.24, 17.23], [3.79, 5.05, 17.57], [2.53, 2.95, 18.08], [3.79, 0.83, 18.58], [2.52, 10.5, 18.89], [3.79, 8.32, 19.18], [2.53, 6.14, 19.48], [3.79, 3.99, 19.92], [2.53, 1.94, 20.52], [3.79, 11.57, 20.81], [2.53, 9.37, 21.12], [3.79, 7.23, 21.4], [2.53, 5.01, 21.74], [5.06, 10.95, 2.37], [6.32, 1.32, 2.69], [5.06, 3.46, 2.99], [6.32, 5.66, 3.3], [5.06, 7.9, 3.58], [6.32, 9.95, 4.2], [5.05, 0.25, 4.6], [6.32, 2.43, 4.92], [5.06, 4.61, 5.22], [6.32, 6.81, 5.53], [5.06, 8.91, 6.05], [6.32, 11.04, 6.54], [5.06, 1.37, 6.84], [6.32, 3.54, 7.14], [5.06, 5.73, 7.45], [6.32, 7.87, 7.9], [5.06, 9.94, 8.47], [6.32, 0.31, 8.74], [5.06, 2.5, 9.07], [6.32, 4.64, 9.36], [5.05, 6.85, 9.72], [6.32, 8.85, 10.54], [5.06, 11.09, 10.64], [6.32, 1.53, 11.0], [5.05, 3.62, 11.4], [6.32, 5.79, 11.47], [6.32, 11.71, 12.65], [5.06, 9.54, 12.69], [6.32, 7.44, 13.13], [5.06, 5.11, 13.46], [6.32, 2.87, 13.54], [5.06, 0.88, 14.42], [6.32, 10.52, 14.75], [5.05, 8.39, 15.04], [6.32, 6.18, 15.35], [5.06, 3.95, 15.63], [6.32, 1.9, 16.25], [5.05, 11.59, 16.66], [6.32, 9.42, 16.97], [5.05, 7.24, 17.26], [6.32, 5.05, 17.57], [5.06, 2.94, 18.08], [6.32, 0.83, 18.58], [5.05, 10.5, 18.89], [6.32, 8.32, 19.19], [5.06, 6.14, 19.49], [6.32, 3.99, 19.92], [5.06, 1.94, 20.53], [6.32, 11.57, 20.81], [5.06, 9.37, 21.12], [6.32, 7.23, 21.41], [5.06, 5.01, 21.74], [7.58, 10.95, 2.37], [8.85, 1.32, 2.69], [7.58, 3.46, 2.99], [8.85, 5.66, 3.31], [7.58, 7.9, 3.58], [8.85, 9.95, 4.2], [7.59, 0.25, 4.6], [8.85, 2.43, 4.92], [7.58, 4.61, 5.22], [8.85, 6.8, 5.54], [7.59, 8.91, 6.05], [8.84, 11.04, 6.52], [7.59, 1.37, 6.84], [8.85, 3.55, 7.14], [7.59, 5.73, 7.45], [8.86, 7.88, 7.9], [7.58, 9.94, 8.47], [8.86, 0.32, 8.75], [7.59, 2.5, 9.07], [8.85, 4.65, 9.37], [7.59, 6.85, 9.72], [8.86, 8.85, 10.54], [7.58, 11.09, 10.64], [8.86, 1.53, 11.0], [7.59, 3.62, 11.4], [8.87, 5.78, 11.48], [8.85, 11.71, 12.64], [7.59, 9.54, 12.69], [8.81, 7.42, 13.13], [7.58, 5.11, 13.46], [8.84, 2.84, 13.53], [7.58, 0.88, 14.42], [8.86, 10.51, 14.73], [7.59, 8.39, 15.05], [8.85, 6.18, 15.34], [7.59, 3.94, 15.63], [8.85, 1.89, 16.24], [7.59, 11.59, 16.66], [8.86, 9.42, 16.96], [7.59, 7.24, 17.26], [8.85, 5.05, 17.57], [7.58, 2.94, 18.08], [8.85, 0.83, 18.58], [7.59, 10.5, 18.89], [8.85, 8.32, 19.18], [7.58, 6.14, 19.49], [8.85, 3.99, 19.92], [7.58, 1.94, 20.53], [8.85, 11.57, 20.81], [7.59, 9.37, 21.12], [8.85, 7.23, 21.4], [7.58, 5.01, 21.74], [1.26, 7.06, 12.28]], "top_of_the_easiest_route_A": [[1.26, 0.14, 0.59], [0.0, 2.31, 0.65], [1.26, 4.42, 1.07], [0.0, 6.72, 1.41], [1.26, 8.96, 1.5], [1.26, 3.03, 22.61], [0.0, 0.79, 22.69], [1.26, 10.34, 23.04], [0.0, 8.24, 23.46], [1.26, 6.07, 23.52], [3.79, 0.14, 0.59], [2.53, 2.31, 0.65], [3.79, 4.42, 1.07], [2.53, 6.72, 1.41], [3.79, 8.96, 1.5], [3.79, 3.03, 22.61], [2.53, 0.79, 22.69], [3.79, 10.34, 23.04], [2.53, 8.24, 23.46], [3.79, 6.07, 23.52], [6.32, 0.14, 0.59], [5.06, 2.31, 0.65], [6.32, 4.42, 1.07], [5.06, 6.72, 1.41], [6.32, 8.96, 1.5], [6.32, 3.03, 22.61], [5.06, 0.79, 22.69], [6.32, 10.34, 23.04], [5.06, 8.24, 23.46], [6.32, 6.07, 23.52], [8.85, 0.14, 0.59], [7.58, 2.31, 0.65], [8.85, 4.42, 1.07], [7.58, 6.72, 1.41], [8.85, 8.96, 1.5], [8.85, 3.03, 22.61], [7.58, 0.79, 22.69], [8.85, 10.34, 23.04], [7.58, 8.24, 23.46], [8.85, 6.07, 23.52], [-0.0, 10.95, 2.37], [1.26, 1.32, 2.69], [-0.0, 3.47, 2.99], [1.26, 5.66, 3.31], [-0.01, 7.89, 3.58], [1.26, 9.95, 4.19], [-0.01, 0.26, 4.61], [1.25, 2.44, 4.92], [-0.01, 4.62, 5.24], [1.25, 6.8, 5.54], [-0.01, 8.92, 6.02], [1.26, 11.04, 6.52], [-0.01, 1.39, 6.84], [1.25, 3.56, 7.15], [-0.02, 5.74, 7.48], [1.27, 7.9, 7.86], [-0.02, 9.96, 8.44], [1.24, 0.3, 8.74], [-0.02, 2.52, 9.09], [1.23, 4.66, 9.4], [-0.05, 7.02, 9.63], [1.25, 8.98, 10.45], [-0.01, 11.15, 10.62], [1.25, 1.46, 10.95], [-0.08, 3.37, 11.52], [1.28, 11.72, 12.63], [0.01, 9.55, 12.65], [0.03, 8.32, 14.88], [-0.01, 4.99, 13.56], [1.27, 2.82, 13.6], [0.02, 0.85, 14.46], [1.28, 10.5, 14.72], [1.28, 6.16, 15.33], [0.02, 3.93, 15.7], [1.28, 1.88, 16.27], [0.03, 11.6, 16.66], [1.28, 9.4, 16.92], [0.01, 7.24, 17.21], [1.28, 5.06, 17.58], [0.01, 2.94, 18.1], [1.28, 0.82, 18.59], [0.01, 10.49, 18.88], [1.27, 8.31, 19.16], [0.01, 6.15, 19.48], [1.27, 3.99, 19.93], [0.01, 1.94, 20.53], [1.27, 11.57, 20.8], [0.0, 9.37, 21.11], [1.27, 7.23, 21.4], [0.0, 5.02, 21.74], [2.53, 10.95, 2.37], [3.79, 1.32, 2.69], [2.52, 3.47, 2.99], [3.79, 5.66, 3.31], [2.52, 7.89, 3.58], [3.79, 9.95, 4.2], [2.52, 0.25, 4.61], [3.78, 2.43, 4.92], [2.52, 4.62, 5.23], [3.78, 6.8, 5.55], [2.53, 8.91, 6.04], [3.79, 11.04, 6.52], [2.51, 1.37, 6.84], [3.78, 3.55, 7.14], [2.51, 5.73, 7.48], [3.76, 7.86, 7.94], [2.53, 9.96, 8.44], [3.77, 0.32, 8.74], [2.5, 2.51, 9.07], [3.76, 4.65, 9.37], [2.41, 6.83, 9.81], [3.77, 8.83, 10.56], [2.53, 11.11, 10.62], [3.75, 1.56, 10.99], [2.42, 3.64, 11.41], [3.72, 5.77, 11.5], [3.83, 11.74, 12.66], [2.6, 9.59, 12.68], [3.96, 7.44, 13.12], [2.53, 5.03, 13.47], [3.8, 2.83, 13.51], [2.56, 0.87, 14.45], [3.82, 10.51, 14.75], [2.55, 8.36, 14.98], [3.8, 6.17, 15.32], [2.54, 3.93, 15.65], [3.81, 1.89, 16.26], [2.54, 11.58, 16.67], [3.81, 9.41, 16.96], [2.54, 7.24, 17.24], [3.8, 5.05, 17.57], [2.54, 2.94, 18.09], [3.81, 0.83, 18.59], [2.54, 10.49, 18.88], [3.8, 8.31, 19.18], [2.54, 6.14, 19.49], [3.8, 3.99, 19.93], [2.54, 1.94, 20.53], [3.8, 11.56, 20.81], [2.53, 9.37, 21.12], [3.8, 7.23, 21.41], [2.53, 5.01, 21.74], [5.05, 10.96, 2.37], [6.32, 1.32, 2.69], [5.05, 3.47, 2.99], [6.32, 5.66, 3.31], [5.05, 7.89, 3.59], [6.3, 9.95, 4.2], [5.05, 0.25, 4.6], [6.31, 2.43, 4.92], [5.04, 4.62, 5.22], [6.31, 6.8, 5.55], [5.04, 8.9, 6.07], [6.3, 11.04, 6.52], [5.04, 1.37, 6.83], [6.3, 3.55, 7.14], [5.04, 5.72, 7.46], [6.31, 7.86, 7.94], [5.04, 9.93, 8.47], [6.32, 0.32, 8.74], [5.03, 2.51, 9.06], [6.31, 4.65, 9.37], [5.02, 6.83, 9.75], [6.31, 8.85, 10.54], [5.05, 11.07, 10.64], [6.27, 1.54, 10.98], [5.01, 3.64, 11.4], [6.31, 5.76, 11.48], [6.35, 11.71, 12.66], [5.11, 9.55, 12.7], [6.4, 7.43, 13.11], [5.07, 5.1, 13.46], [6.32, 2.86, 13.54], [5.08, 0.89, 14.43], [6.37, 10.51, 14.75], [5.11, 8.38, 15.05], [6.34, 6.18, 15.32], [5.07, 3.94, 15.63], [6.34, 1.9, 16.25], [5.08, 11.58, 16.68], [6.36, 9.41, 16.96], [5.07, 7.23, 17.25], [6.33, 5.05, 17.56], [5.07, 2.94, 18.09], [6.34, 0.83, 18.58], [5.07, 10.49, 18.9], [6.33, 8.31, 19.18], [5.07, 6.14, 19.49], [6.33, 3.99, 19.92], [5.07, 1.94, 20.53], [6.33, 11.56, 20.81], [5.06, 9.36, 21.12], [6.33, 7.22, 21.41], [5.06, 5.01, 21.75], [7.58, 10.95, 2.37], [8.85, 1.33, 2.7], [7.58, 3.47, 3.0], [8.84, 5.66, 3.31], [7.57, 7.89, 3.59], [8.84, 9.95, 4.19], [7.58, 0.26, 4.61], [8.84, 2.44, 4.93], [7.58, 4.62, 5.24], [8.83, 6.8, 5.54], [7.55, 8.92, 6.03], [8.83, 11.04, 6.52], [7.58, 1.38, 6.84], [8.84, 3.57, 7.18], [7.58, 5.73, 7.51], [8.8, 7.9, 7.85], [7.56, 9.96, 8.45], [8.84, 0.3, 8.73], [7.57, 2.53, 9.07], [8.85, 4.7, 9.51], [7.62, 6.86, 9.82], [8.84, 8.94, 10.51], [7.57, 11.1, 10.63], [8.77, 1.45, 10.93], [7.58, 3.62, 11.42], [10.35, 5.64, 11.37], [8.86, 11.73, 12.64], [7.63, 9.52, 12.68], [8.86, 7.26, 12.73], [7.63, 5.11, 13.41], [8.83, 2.82, 13.62], [7.59, 0.85, 14.44], [8.89, 10.52, 14.73], [7.66, 8.36, 14.97], [8.86, 6.19, 15.29], [7.6, 3.96, 15.62], [8.86, 1.88, 16.26], [7.62, 11.59, 16.67], [8.88, 9.41, 16.93], [7.6, 7.24, 17.23], [8.86, 5.06, 17.56], [7.6, 2.95, 18.08], [8.86, 0.82, 18.59], [7.6, 10.49, 18.89], [8.86, 8.31, 19.16], [7.59, 6.14, 19.48], [8.86, 4.0, 19.92], [7.59, 1.94, 20.53], [8.86, 11.56, 20.81], [7.59, 9.36, 21.12], [8.86, 7.23, 21.4], [7.59, 5.01, 21.74], [1.44, 7.32, 12.69]]}, "notes_on_the_results": {"doubts": ["For Mg as an interstitial, or on a site beside an interstitial Cu atom, at the boundary: its highest hop along [11-3] moves 4 atoms at once, by 9.3 Å in all, in a cell only 10.1 Å wide, so its barrier may depend on that width."]}, "run_times": ["search for forms and paths on the learned potential PET-MAD, 19 runs (107 to 249 atoms): 1 to 4,138 s each on 8 vCPUs (AMD EPYC, AMD EPYC 9755).", "search for forms and paths on the learned potential PET-MAD, 3 runs (247 to 249 atoms): 33 to 10,310 s each on 16 vCPUs (AMD EPYC 9755, Intel Xeon 6975P-C).", "force constants on the learned potential PET-MAD, from which DFT's optimiser starts, 24 runs (247 to 249 atoms): 89 to 441 s each on 8 vCPUs (AMD EPYC 9755).", "r²SCAN relaxations of forms, paths and saddles in the DFT code, 28 runs (247 to 249 atoms): 11 to 119 s each on one H100.", "r²SCAN single point, with a search for lower electronic states, in the DFT code, 24 runs (107 to 249 atoms): 37 to 104 s each on one H100.", "PBEsol stresses of the perfect crystal, for its lattice, in the DFT code (1 atoms): 4 s on 16 vCPUs (AMD EPYC).", "PBEsol single point, with a search for lower electronic states, in the DFT code, 7 runs (247 to 249 atoms): 40 to 47 s each on one H100.", "RPBE stresses of the perfect crystal, for its lattice, in the DFT code (1 atoms): 5 s on 16 vCPUs (AMD EPYC).", "RPBE single point, with a search for lower electronic states, in the DFT code, 7 runs (247 to 249 atoms): 40 to 48 s each on one H100.", "r²SCAN single point, with a search for lower electronic states, in the DFT code (248 atoms): 76 s on one H200.", "PBEsol single point, with a search for lower electronic states, in the DFT code (248 atoms): 39 s on one H200.", "RPBE single point, with a search for lower electronic states, in the DFT code (248 atoms): 40 s on one H200.", "r²SCAN relaxations of forms, paths and saddles in the DFT code, 5 runs (107 to 108 atoms): 139 to 314 s each on 8 vCPUs (AMD EPYC, AMD EPYC 9755, Intel Xeon).", "PBEsol single point, with a search for lower electronic states, in the DFT code, 4 runs (107 to 108 atoms): 311 to 747 s each on 8 vCPUs (AMD EPYC, AMD EPYC 9755).", "RPBE single point, with a search for lower electronic states, in the DFT code, 4 runs (107 to 108 atoms): 339 to 674 s each on 8 vCPUs (AMD EPYC, AMD EPYC 9755).", "r²SCAN single point, with a search for lower electronic states, in the DFT code (108 atoms): 371 s on 16 vCPUs (AMD EPYC)."]}